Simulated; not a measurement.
{"material": "amorphous Si₆₆Al₃₄ oxynitride with 40% N", "nominal_atomic_percent": {"Al": 13.47, "N": 24.16, "O": 36.24, "Si": 26.14}, "how_its_cells_were_made": "The learned potential PET-MAD-S 1.6 cooled 6 melts of about 98 atoms (starting temperature 3800 to 4100 K) at 83 to 91 K/ps, with its pressure corrected to DFT's, to 45% of their starting temperature, and then to 300 K in a few ps. VASP, in r²SCAN+rVV10 without spin, then relaxed each glass's atoms and volume at 0 K. Springs kept the hot anions from pairing. So fast a quench leaves more disorder than a real glass has, and the composition may really crystallise or unmix.", "cell": "Number 3 of 6. One cell's values scatter about the glass's.", "atoms_in_the_cell": {"Al": 13, "N": 25, "O": 36, "Si": 27}, "structure": {"method": "A learned potential's quench, last relaxed in r²SCAN+rVV10 by our DFT code.", "cubic_cell_side_angstrom": 10.627, "positions_angstrom": {"Al": [[6.31, 7.32, 3.68], [5.34, 1.73, 3.06], [2.94, 10.03, 0.68], [4.86, 7.03, 7.11], [3.38, 4.4, 9.06], [8.59, 10.31, 9.74], [9.12, 5.48, 3.89], [10.28, 3.41, 1.92], [0.39, 10.28, 0.74], [6.42, 9.96, 7.17], [6.29, 4.13, 3.38], [6.12, 1.73, 5.89], [7.86, 7.92, 8.2]], "N": [[9.33, 3.71, 0.4], [1.18, 1.1, 3.64], [5.97, 2.88, 7.35], [6.57, 4.64, 0.1], [7.33, 5.08, 6.63], [6.55, 7.85, 6.84], [9.85, 5.14, 5.59], [4.59, 5.43, 6.05], [5.03, 0.39, 8.07], [3.57, 1.31, 3.08], [5.04, 5.49, 8.47], [1.84, 0.79, 0.86], [2.83, 9.7, 4.91], [3.51, 2.79, 8.28], [6.06, 2.7, 4.41], [9.5, 3.84, 8.17], [4.0, 8.71, 7.08], [3.82, 4.46, 0.23], [2.11, 0.43, 7.96], [3.62, 9.38, 9.76], [2.21, 6.22, 1.73], [7.84, 6.68, 4.39], [4.87, 6.98, 0.21], [0.86, 5.82, 7.56], [9.07, 7.29, 7.04]], "O": [[0.29, 2.09, 9.36], [7.5, 0.64, 6.45], [5.26, 5.7, 3.45], [8.81, 2.69, 5.87], [10.07, 0.69, 7.27], [0.08, 4.94, 2.91], [2.86, 4.57, 3.84], [8.43, 1.44, 9.72], [7.94, 4.54, 2.64], [5.35, 2.28, 10.11], [4.36, 9.3, 1.55], [10.49, 6.78, 9.97], [1.54, 8.82, 0.81], [2.56, 6.56, 9.73], [1.43, 4.42, 9.34], [0.73, 7.75, 5.68], [6.3, 0.46, 2.38], [1.35, 8.43, 3.29], [1.24, 2.99, 6.96], [9.57, 2.27, 2.93], [7.71, 9.64, 8.42], [3.07, 1.65, 5.72], [6.73, 8.38, 2.4], [10.29, 7.39, 1.84], [1.55, 3.29, 1.95], [8.92, 8.82, 0.07], [7.16, 6.98, 9.44], [8.37, 6.28, 0.9], [10.5, 10.27, 9.62], [9.44, 0.34, 4.74], [5.41, 10.58, 5.54], [6.28, 9.51, 0.13], [5.11, 8.18, 4.57], [2.92, 6.93, 4.63], [9.94, 10.48, 2.07], [5.52, 3.19, 1.98]], "Si": [[1.23, 7.66, 1.92], [9.4, 2.75, 9.58], [4.87, 8.66, 10.59], [10.45, 6.58, 6.42], [5.27, 3.59, 0.44], [6.07, 9.66, 1.79], [9.43, 7.38, 0.47], [2.64, 0.72, 4.43], [5.98, 6.01, 9.85], [8.05, 4.72, 0.92], [2.12, 1.64, 2.27], [1.96, 8.22, 4.75], [3.62, 10.02, 8.19], [1.76, 4.81, 2.68], [5.74, 4.55, 7.05], [9.02, 1.1, 6.1], [3.42, 6.08, 0.47], [0.55, 4.11, 7.89], [5.04, 2.03, 8.5], [8.78, 4.16, 6.6], [3.93, 5.65, 4.54], [10.14, 0.83, 3.36], [1.09, 6.1, 9.21], [0.51, 0.69, 8.51], [4.39, 9.29, 5.48], [2.52, 1.98, 7.21], [7.71, 6.75, 6.09]]}}, "density": {"method": "The volume that VASP's r²SCAN+rVV10 gave after the learned potential's quench.", "known_error": "It was 4% from the measured density (root mean square) in 45 oxide glasses and dense films.", "g_per_cm3": 2.82}, "thermal_conductivity": {"method": "Calculated by the harmonic theory of Allen and Feldman, in r²SCAN+rVV10 without spin, by our plane-wave PAW DFT code. That relaxed the cell's atoms again at its volume, to 0.003 eV/Å, and found its force constants by perturbation theory, at 500 eV and Γ. They were interpolated to 4×4×4 wavevectors, with the long-ranged forces of the Born charges. A mode's diffusivity sums its couplings to the others by the heat flux, and we gave that sum's delta function a Gaussian's standard deviation of 1.6 meV, which is four spacings of the lower half of the modes. The modes have Bose–Einstein statistics, and the structure is frozen at every temperature. Anharmonicity, the long free paths of sound waves, any electrons' heat and a film's interfaces are left out.", "known_error": "It usually reads low, and it failed its check on films. For about 55 bulk oxide glasses at room temperature, it gave a median 0.8 of the measured value, and 0.65 to 1.1 for eight in ten. About a quarter of those were measured as diffusivities, which we multiplied by our own heat capacities. For 19 oxide and nitride films the median was 0.8 too, but that range was 0.5 to 1.6, and it predicted the changes between one laboratory's films no better than assuming none. In–Zn and In–Ga–Zn oxides read 0.45 to 0.75, and no oxide of Hf or Zr could be checked. Other temperatures are nearly unchecked, and the cold values can be much lower still, as Si₃N₄'s was at 100 K.", "at_300_k_w_per_m_k": 1.15, "along_x_y_and_z_at_300_k_w_per_m_k": [1.1, 1.19, 1.16], "by_temperature_w_per_m_k": {"100 K": 0.47, "150 K": 0.722, "200 K": 0.909, "250 K": 1.05, "300 K": 1.15, "400 K": 1.29, "500 K": 1.37, "600 K": 1.43}}, "dielectric_response": {"method": "Perturbation theory in r²SCAN+rVV10 by our DFT code, on a shifted 2×2×2 mesh, with the ions' part from the harmonic modes at Γ. One soft mode can dominate that part in a cell.", "known_error": "These weren't themselves checked against measurements. In 356 oxide cells both constants were a median 2% above those of a method in VASP, whose static constant erred by about 25% against measured oxides. That one was 1.6 to 1.8 times too high for five of nine films with much La or Zr, and only 0.4 to 0.6 of the four highest measured constants, those of Nb₂O₅, SrTa₂O₆, LaLuO₃ and a bismuth borate.", "electronic_dielectric_constant": 3.09, "static_dielectric_constant": 6.96, "mean_born_charges_e": {"Al": 2.75, "N": -2.19, "O": -1.86, "Si": 3.19}}, "run_times": ["r²SCAN+rVV10 relaxation, perturbation theory with a field and Allen–Feldman sums in our DFT code (101 atoms): 394 s on 16 vCPUs (AMD EPYC)."]}